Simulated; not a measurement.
{"formula": "Sc4ZrO", "space_group": "C2/c", "property": "surface energy and work function", "of": {"face": "(3 0 1)", "termination": "Sc4ZrO, with Sc4ZrO at 1.62 Å beneath it as cut"}, "method": {"name": "r²SCAN on a slab", "program": "dft", "known_error": "In our r²SCAN tests on four faces of Fe and Ni, work functions were 0.25 to 1.0 eV too low, and Fe's mean surface energy matched measurement; other magnets' are untested."}, "notes": ["Those differ slightly, which adds to the error of any difference between the runs, and can by itself fail a check.", "The slab was started in the crystal's magnetic order, and no other was tried at the face.", "The surface stress is rough: in our test on one face of a metal, it went from 0.8 to 1.9 N/m with the mesh and the thickness.", "The cut breaks 25.8 Sc–Sc (3.13 to 3.45 Å), 13.6 Sc–Zr (3.22 to 3.32 Å), 5.4 Sc–O (2.25 to 2.27 Å) and 1.4 Zr–Zr (3.24 Å) bonds per nm², for the two new faces together.", "The slab is bare and stoichiometric. A learned potential (PET-OMat) chose its cut and starting positions, from which r²SCAN relaxed it. A reconstruction may have been missed, and no other thickness was tried."], "caution": "The crystal's structure or ground state is in some doubt; see the notes after the results.", "values": {"surface_energy_J_per_m2": 1.42, "work_function_eV": 3.14, "tensile_surface_stress_averaged_over_directions_N_per_m": 1.7, "outer_atoms_move_out_from_slab_middle_A": {"Sc": -0.01, "Zr": -0.23, "O": -0.21}}, "structure": {"cell": {"a": 14.348, "b": 5.662, "c": 6.083, "beta": 105.02}, "sites": [["Sc", "8f", 0.1001, 0.0929, 0.9423], ["Sc", "8f", 0.2025, 0.4362, 0.6631], ["Zr", "4e", 0, 0.4018, 0.25], ["O", "4c", 0.25, 0.25, 0]], "relaxed_in": "r²SCAN", "starting_structure": "a calculated one from the Alexandria database", "slab": {"atoms": 96, "thickness_A": 13.0, "surface_cell": {"a": 5.66, "b": 25.97, "gamma": 90.0}}}, "ground_state": {"method": "r²SCAN", "program": "dft", "energy_above_hull_meV_per_atom": 25, "magnetic_order": "antiferromagnetic", "kind_of_order_is_decided_in_this_method": false}, "notes_on_the_results": {"notes": ["The remaining notes are on the crystal's structure and ground state.", "The magnetic order is undecided, since the lowest states are too close to rank with confidence. DFT often gives a metal weak moments that the real one lacks, so this one's may not be real."]}, "run_times": {"this_property": ["The learned potential PET-OMat, first guess at the structure, which DFT may not use (24 atoms): 9 s on 4 vCPUs (AMD EPYC).", "The learned potential PET-OMat, screening and relaxations of candidate slabs, 4 runs (at most 96 atoms): from 66 s (1 face) to 6.3 min (14 faces) on 16 vCPUs (AMD EPYC), summing to 11 min.", "r²SCAN relaxation in a fixed cell (96 atoms, 14 k-points, spin-polarised, cell with vacuum, 8 steps): 31 min on 32 vCPUs (AMD EPYC).", "r²SCAN relaxation in a fixed cell, 6 runs (spin-polarised, cell with vacuum): from 2.2 min (24 atoms, 42 k-points, 6 steps) to 22 min (48 atoms, 25 k-points, 8 steps) on 16 vCPUs (AMD EPYC), summing to 64 min.", "r²SCAN single point (96 atoms, 30 k-points, spin-polarised, cell with vacuum): 22 min on 32 vCPUs (AMD EPYC).", "r²SCAN single point (24 atoms, 90 k-points, spin-polarised, cell with vacuum): 21 min on 4 vCPUs (Intel Xeon Platinum 8259CL).", "r²SCAN single point, 7 runs (spin-polarised): from 5.3 min (48 atoms, 245 k-points) to 23 min (48 atoms, 40 k-points, cell with vacuum) on 16 vCPUs (AMD EPYC), summing to 76 min.", "r²SCAN single point (24 atoms, 600 k-points, spin-polarised): 3.3 h on 16 vCPUs (AMD EPYC).", "r²SCAN single point, 2 runs (spin-polarised): 14 s (48 atoms, 225 k-points) and 30 s (24 atoms, 600 k-points) on one H100 GPU.", "r²SCAN single point (24 atoms, 450 k-points, spin-polarised): 4.4 min on 16 vCPUs (AMD EPYC).", "Together these used 124 vCPU-hours and 44 s of an H100.", "These runs were for 7 cuts of its faces together."]}}